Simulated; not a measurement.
{"formula": "CsN3O4", "space_group": "Pca2_1", "property": "surface energy and band edges", "of": {"face": "(1 1 0)", "termination": "Cs, with O at 0.30 Å and Cs at 0.81 Å beneath it as cut"}, "method": {"name": "r²SCAN on a slab, with HSE06 for the band edges that are marked so", "program": "dft", "known_error": "In our tests on ten faces, ionisation energies were on average 0.4 eV off in HSE06 and 0.8 in r²SCAN, and up to 1.1 and 1.7 too low (MgO), and seven faces' affinities 0.3 and 0.4 eV off on average, and up to 0.9 and 1.2; the surface energy is untested."}, "notes": ["The band edges are the crystal's own, and leave out the face's states in the gap.", "The cut isn't flat, but goes round some atoms.", "The cut breaks 17.0 Cs–O (3.12 to 3.55 Å) and 1.3 Cs–N (3.30 Å) bonds per nm², for the two new faces together.", "The slab is bare and stoichiometric. A learned potential (PET-OMat) chose its cut and starting positions, from which r²SCAN relaxed it, with its middle held. A reconstruction may have been missed.", "The remaining notes are on the crystal's structure and ground state.", "The gap in r²SCAN is typically 20 to 30% too narrow, by our tests."], "structure": {"cell": {"a": 14.88, "b": 7.783, "c": 9.088}, "sites": [["Cs", "4a", 0.0396, 0.0737, 0], ["Cs", "4a", 0.1555, 0.4274, 0.4021], ["N", "4a", 0.0616, 0.6581, 0.9045], ["N", "4a", 0.089, 0.5894, 0.774], ["N", "4a", 0.1089, 0.604, 0.0256], ["N", "4a", 0.1993, 0.0715, 0.6844], ["N", "4a", 0.199, 0.9392, 0.3413], ["N", "4a", 0.2138, 0.9566, 0.7959], ["O", "4a", 0.0327, 0.609, 0.6741], ["O", "4a", 0.1022, 0.7022, 0.1317], ["O", "4a", 0.1184, 0.1093, 0.671], ["O", "4a", 0.1377, 0.0394, 0.309], ["O", "4a", 0.1475, 0.4643, 0.0322], ["O", "4a", 0.1631, 0.525, 0.7527], ["O", "4a", 0.1883, 0.8188, 0.4278], ["O", "4a", 0.2428, 0.1269, 0.1005]], "relaxed_in": "r²SCAN", "starting_structure": "a measured one from the Crystallography Open Database", "slab": {"atoms": 192, "thickness_A": 20.7, "surface_cell": {"a": 9.09, "b": 16.79, "gamma": 90.0}}}, "values": {"surface_energy_J_per_m2": 0.17, "ionisation_energy_eV": 6.27, "electron_affinity_eV": 2.88, "ionisation_energy_hse06_eV": 7.08, "electron_affinity_hse06_eV": 2.47, "gap_at_face_eV": 2.75, "filled_surface_states_above_valence_top_eV": 0.4, "empty_surface_states_below_conduction_bottom_eV": 0.24, "tensile_surface_stress_averaged_over_directions_N_per_m": 0.0, "outer_atoms_move_out_from_slab_middle_A": {"Cs": -0.29}}, "ground_state": {"method": "r²SCAN", "program": "dft", "energy_above_hull_meV_per_atom": 248, "magnetic_order": "none"}, "notes_on_the_results": {"notes": ["Another cut of this face gives 0.16 J/m²."]}, "run_times": {"this_property": ["The learned potential PET-OMat, first guess at the structure, which DFT may not use (64 atoms): 38 s on 4 vCPUs (Intel Xeon).", "The learned potential PET-OMat, screening and relaxations of candidate slabs, 4 runs: from 5.5 min (at most 128 atoms, 1 face) to 21 min (at most 128 atoms, 9 faces) on 16 vCPUs, summing to 56 min.", "r²SCAN single point, 14 runs (cell with vacuum): from 19 s (64 atoms, 4 k-points) to 7.3 min (192 atoms, 6 k-points) on 16 vCPUs, summing to 38 min.", "r²SCAN single point, 5 runs: from 37 s (64 atoms, 18 k-points) to 4.8 min (128 atoms, 6 k-points, cell with vacuum) on 4 vCPUs, summing to 8.0 min.", "r²SCAN relaxation in a fixed cell, 9 runs (cell with vacuum): from 81 s (192 atoms, 2 k-points, 10 steps) to 5.5 min (192 atoms, 2 k-points, 9 steps) on 16 vCPUs, summing to 30 min.", "r²SCAN relaxation in a fixed cell (64 atoms, 6 k-points, cell with vacuum, 12 steps): 6.7 min on 4 vCPUs (Intel Xeon Platinum 8124M).", "r²SCAN single point with band energies, 6 runs: from 7 s (64 atoms, 8 k-points, bands at 1 k-point) to 16 min (192 atoms, 6 k-points, bands at 12 k-points, cell with vacuum) on 16 vCPUs, summing to 35 min.", "HSE06 single point (64 atoms, 4 k-points): 29 s on 32 vCPUs (Intel Xeon).", "HSE06 single point, 5 runs (cell with vacuum): from 91 s (64 atoms, 4 k-points) to 5.2 min (128 atoms, 2 k-points) on 16 vCPUs (Intel Xeon), summing to 19 min.", "Together these used 49 vCPU-hours.", "These runs were for 5 cuts of its faces together."]}}